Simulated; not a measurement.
{"formula": "K2Fe2O(AsO4)2", "space_group": "Pnma", "property": "effective masses", "method": {"name": "r²SCAN+U without spin–orbit coupling or phonons, as the bare bands' conductivity masses, averaged over each edge's carriers at 300 K", "program": "The DFT code and BoltzTraP2 26.3.1", "known_error": "We have no test on magnets, whose masses depend strongly on the functional and the U."}, "notes": ["A carrier's mass is the harmonic mean over directions.", "The distance to the next band is the least at one k-point, among the states within 0.1 eV of the edge.", "The moments are held in their order, which a real crystal may have lost at 300 K. Another order, even of nearly the same energy, can halve or double a heavy mass.", "Values are capped at 50 mₑ. A heavier mass is only rough, and the interpolation's noise can make it far too light.", "These masses can depend strongly on the U, and with the same U two codes differed by a quarter in one of our tests. Real carriers in such a crystal may hop as small polarons, which are left out.", "Coordinates of k are in the reciprocal axes of the conventional cell.", "The remaining notes are on the crystal's structure and ground state.", "A non-collinear magnetic order, of which none was calculated, may be lower.", "In our tests on oxides, the gap in r²SCAN with a U missed measured ones by 0.5 eV on average, and was about as often too wide as too narrow.", "r²SCAN+U can choose the wrong magnetic order, or give one to a crystal that really has none."], "values": {"electron_mass_mₑ": 2.7, "electron_masses_by_direction_mₑ": {"along b": 0.92, "along a": "over 50", "along c": "over 50"}, "electron_density_of_states_mass_mₑ": 4.7, "effective_density_of_conduction_states_at_300_K_per_cm3": 2.5e+20, "conduction_bottom_at": "Γ", "distance_to_the_next_conduction_band_of_its_spin_eV": 0.07, "hole_mass_mₑ": 2.7, "hole_masses_by_direction_mₑ": {"along b": 0.94, "along a": 16, "along c": "over 50"}, "hole_density_of_states_mass_mₑ": 3.4, "effective_density_of_valence_states_at_300_K_per_cm3": 1.6e+20, "valence_top_at": "zone-boundary point k = (0.5, 0, 0)", "distance_to_the_next_valence_band_of_its_spin_eV": 0.39}, "structure": {"cell": {"a": 8.55, "b": 5.772, "c": 17.908}, "sites": [["K", "4c", 0.0436, 0.25, 0.2337], ["K", "4c", 0.0959, 0.25, 0.6315], ["Fe", "4a", 0, 0, 0], ["Fe", "4c", 0.2146, 0.25, 0.4326], ["As", "4c", 0.183, 0.25, 0.8518], ["As", "4c", 0.3244, 0.25, 0.0592], ["O", "4c", 0.0075, 0.25, 0.4754], ["O", "4c", 0.0448, 0.25, 0.9226], ["O", "4c", 0.0852, 0.25, 0.7728], ["O", "4c", 0.322, 0.25, 0.1518], ["O", "4c", 0.4391, 0.25, 0.4341], ["O", "8d", 0.1984, 0.5128, 0.3616], ["O", "8d", 0.2328, 0.0076, 0.0249]], "relaxed_in": "r²SCAN+U (U = 2.5 eV on Fe)", "starting_structure": "a calculated one from the Materials Project"}, "ground_state": {"method": "r²SCAN+U", "program": "dft", "energy_above_hull_meV_per_atom": 0, "magnetic_order": "antiferromagnetic"}, "notes_on_the_results": {"notes": ["The conduction band comes within 0.02 eV of its bottom at the zone-boundary point k = (0.5, 0, 0) too.", "Electrons, whose edge lies at Γ: 0.92 mₑ along b, 390 along a and 29000 along c, with a harmonic mean of 2.75. Their band comes within 0.02 eV of that edge at the zone-boundary point k = (0.5, 0, 0), where the gap counts as direct. Their density-of-states mass, with all bands and valleys, is 4.65 mₑ. At the edge's own wavevector, the next band of its spin lies 0.11 eV higher. Among the states within 0.1 eV of the edge, that vertical distance falls to about 0.07 eV.", "Holes, whose edge lies at the zone-boundary point k = (0.5, 0, 0): 0.94 mₑ along b, 16.4 along a and over 100000 along c, with a harmonic mean of 2.67. Their density-of-states mass, with all bands and valleys, is 3.37 mₑ. At the edge's own wavevector, the next band of its spin lies 0.57 eV lower. Among the states within 0.1 eV of the edge, that vertical distance falls to about 0.39 eV."]}, "run_times": {"this_property": ["r²SCAN+U single point with band energies, 8 runs (60 atoms, 60 k-points, spin-polarised): from 41 s (bands at 1 k-point) to 10 min (bands at 160 k-points) on 16 vCPUs, summing to 36 min.", "BoltzTraP2, band interpolation and Boltzmann transport (60 atoms, 22 bands, 229 irreducible k-points): 8 s on 4 vCPUs (AMD EPYC).", "Together these used 9.6 vCPU-hours."]}}